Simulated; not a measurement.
{"formula": "Ba2IrGa7", "space_group": "P-4m2", "property": "Mössbauer parameters", "of": {"nucleus": "193Ir"}, "method": {"name": "r²SCAN", "program": "dft", "known_error": "These runs use's own PAW data, which differ from the ground state's."}, "notes": ["Spin–orbit coupling is left out, which can move the gradients at and beside Ir. In our tests it moved some heavy elements' by next to nothing, and Bi's in Bi₂Se₃ by over half."], "structure": {"cell": {"a": 4.525, "c": 10.637}, "sites": [["Ba", "2g", 0, 0.5, 0.244], ["Ir", "1a", 0, 0, 0], ["Ga", "1b", 0.5, 0.5, 0], ["Ga", "1c", 0.5, 0.5, 0.5], ["Ga", "1d", 0, 0, 0.5], ["Ga", "2g", 0, 0.5, 0.632], ["Ga", "2g", 0, 0.5, 0.8865]], "relaxed_in": "r²SCAN", "starting_structure": "a calculated one from the Alexandria database"}, "values": {"sites": {"Ir": {"isomer_shift_mm_per_s": 0.07, "quadrupole_splitting_mm_per_s": 2.27, "Vzz_1e21_V_per_m2": 14.7, "asymmetry": 0, "Vzz_axis": "along c"}}}, "ground_state": {"method": "r²SCAN", "program": "dft", "energy_above_hull_meV_per_atom": 89, "magnetic_order": "none"}, "notes_on_the_results": {"notes": ["The parameters are for atoms at rest. Velocities are for the γ ray of 73 keV. The splitting has the sign of eQVzz, for the ground level's tabulated quadrupole moment Q of +751 mb (Stone, IAEA, INDC(NDS)-0833, 2021).", "At Ir, a coarser mesh of k-points changes the quadrupole splitting by 0.13 mm/s.", "By Löwdin's projections in the DFT code, Ir's d orbitals hold 8.21 electrons, and dxy + dx²−y² − (dxz + dyz)/2 − dz² is −0.12, with z along the axis of Vzz. These counts move charge from anions to cations, so they compare only between sites with like neighbours, and to about 0.03 electron. A positive imbalance makes Vzz more positive, but uneven p orbitals, which aren't counted, often outweigh it.", "The isomer shift is against Ir metal, from the density at the nucleus by a straight line that is fitted to the measured shifts of 7 sites. So few sites make the known error itself unsure, and five of them are complex ions, which we calculated in salts of our own choice."]}, "run_times": {"this_property": ["r²SCAN single point with electric field gradients (10 atoms, 1,800 k-points): 88 s on 4 vCPUs (Intel Xeon).", "r²SCAN single point with electric field gradients on a coarser k-mesh as a check (10 atoms, 800 k-points): 71 s on 4 vCPUs (Intel Xeon).", "r²SCAN single point (10 atoms, 384 k-points): 36 s on 4 vCPUs (AMD EPYC).", "Together these used 13 vCPU-minutes."]}}